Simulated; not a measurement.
{"material": "amorphous Si₆₄H₁₈C₉O₉ at 1.943 g/cm³", "family": "covalent amorphous films", "design": {"base": "Si", "second": "H", "second_percent": 18, "third": "C", "third_percent": 9, "fourth": "O", "fourth_percent": 9, "packing": 84}, "nominal_atomic_percent": {"C": 9.0, "H": 18.0, "O": 9.0, "Si": 64.0}, "method": "One cell of this glass, which learned potentials quenched from the melt and DFT then relaxed. One cell's values scatter about the glass's. Springs hindered gas molecules from forming while it was hot, and O from bonding to C or H. The density is an input. So fast a quench leaves far more dangling bonds than a real film has, and the composition may really crystallise or unmix. VASP then calculated the cells in r²SCAN+rVV10 at one k-point, without spin. A cell counts as relaxed if no force is over 0.15 eV/Å. A learned potential proposes how the ions follow a strain or a field, and directions in which it slides are pinned. That can leave one cell's modulus a fifth too high. The moduli are Voigt's averages, an upper bound. Neighbours are counted within 0.4 Å of the sum of their covalent radii but not across four-membered rings, and their means are over the atoms other than hydrogen. The mean bond length averages each kind of bond's median, and leaves out bonds to hydrogen. The formation energy is from the elements' crystals and molecules, whose runs had their own cutoff and k-meshes, with no correction. The electrons' responses are plain r²SCAN's. The spectrum is of independent electrons on a finer mesh, with the empty bands raised by HSE06's shift. The index is at 633 nm, from ε∞ in a finite field, with that spectrum's dispersion. A defect's absorption can pull a cell's index below √ε∞.", "check_against_measurements": {"summary": "Against measurements on deposited films, at their measured densities, this method's mean error, and its root-mean-square error in a change, were: Young's modulus 15% high and 31% (9 cases, and 4 with no value); index 31% high and 76% (10 cases, and 7 with no value); dielectric constant κ 4% low and 23% (13 cases, and 1 with no value). Over amorphous materials of all sorts, they were 1% high and 2% for 50 bond lengths, and 1% high and 13% for 53 coordination numbers. The index did no better than predicting no change. No formation energy or thermal conductivity was compared.", "properties": {"Young's modulus": {"bar": "missed, with an error in a change of 31%, against a bar of 22% and 143% for predicting no change", "least_change_taken_as_resolved": "37%"}, "dielectric constant κ": {"bar": "missed, with an error in a change of 23%, against a bar of 15% and 40% for predicting no change", "least_change_taken_as_resolved": "27%"}, "mean bond length": {"bar": "missed, with an error in a change of 2.7% among films, against a bar of 2% and 22% for predicting no change", "least_change_taken_as_resolved": "4%"}, "mean coordination number": {"bar": "missed, with an error in a change of 13% (15% among films), against a bar of 10% and 69% for predicting no change", "least_change_taken_as_resolved": "17%"}}, "failed": {"refractive index": "an error in a change of 76%, against a bar of 3.5% and 18% for predicting no change"}}, "caution": "Some of these results are doubtful; see the notes after them.", "atoms_in_the_cell": {"C": 10, "H": 20, "O": 10, "Si": 71}, "density_g_per_cm3": 1.943, "youngs_modulus_gpa": 62.589, "mean_coordination": 3.758, "mean_bond_length_angstrom": 2.216, "formation_energy_ev_per_atom": -0.14, "pressure_gpa": -0.762, "bulk_modulus_gpa": 43.553, "shear_modulus_gpa": 24.827, "hse06_gap_between_levels_at_gamma_ev": 0.784, "failures": ["It gave no response to a field. Its ε∞ was very uneven or far too large, as a level in the gap can make it, and is left out."], "structure_from_the_learned_potential": {"cubic_cell_side_angstrom": 12.516, "positions_angstrom": {"C": [[7.106, 0.327, 5.239], [11.722, 2.708, 7.302], [11.976, 3.119, 8.735], [11.439, 1.452, 6.893], [9.598, 10.525, 3.435], [11.146, 5.25, 2.173], [10.026, 8.346, 1.818], [6.323, 12.021, 0.166], [11.055, 1.019, 5.492], [0.167, 9.464, 3.38]], "H": [[9.232, 10.876, 4.399], [5.201, 11.213, 8.552], [7.555, 12.077, 5.873], [6.645, 0.4, 12.151], [7.184, 11.556, 0.648], [11.298, 2.56, 9.393], [0.471, 9.689, 4.409], [11.532, 0.061, 5.262], [6.022, 0.252, 5.311], [4.781, 2.261, 1.089], [7.413, 0.182, 4.203], [3.298, 0.129, 2.967], [2.384, 1.086, 11.865], [5.591, 12.293, 0.926], [9.216, 0.88, 1.29], [7.427, 1.314, 5.574], [9.934, 11.372, 2.834], [9.977, 0.818, 5.48], [5.874, 11.328, 11.971], [11.426, 0.651, 7.635]], "O": [[9.391, 0.557, 9.519], [1.799, 12.236, 4.988], [6.927, 8.276, 12.368], [3.957, 11.239, 6.309], [2.485, 0.745, 7.271], [8.751, 2.678, 10.827], [8.571, 2.66, 8.104], [6.79, 1.389, 9.531], [1.573, 10.753, 7.237], [4.133, 1.684, 9.116]], "Si": [[0.189, 5.744, 3.178], [3.368, 7.024, 0.523], [8.134, 3.246, 1.83], [7.917, 4.089, 7.519], [3.307, 7.829, 3.049], [6.262, 6.923, 5.808], [1.356, 8.173, 0.543], [4.379, 9.08, 1.521], [0.507, 5.663, 5.508], [0.858, 10.833, 2.22], [9.985, 7.589, 5.089], [11.744, 11.234, 0.628], [4.569, 10.281, 7.567], [2.363, 9.718, 8.324], [9.426, 5.486, 12.139], [3.617, 8.149, 10.948], [5.661, 4.247, 8.0], [9.116, 6.905, 10.338], [4.278, 6.452, 4.626], [10.42, 0.643, 0.404], [12.38, 6.619, 7.546], [11.532, 4.954, 9.025], [4.101, 4.165, 4.11], [2.474, 10.257, 0.512], [2.71, 5.927, 6.241], [2.9, 4.7, 0.599], [1.004, 1.257, 11.317], [3.827, 3.847, 6.556], [12.35, 5.725, 11.131], [8.025, 3.671, 11.962], [12.177, 2.216, 0.547], [9.368, 5.737, 8.364], [10.641, 9.197, 0.212], [12.33, 8.121, 11.254], [1.992, 4.174, 2.732], [3.002, 6.247, 9.769], [7.506, 8.521, 10.861], [0.784, 2.101, 2.69], [6.225, 8.624, 7.451], [4.961, 3.739, 0.9], [5.523, 2.464, 9.505], [5.289, 5.741, 9.743], [10.561, 8.629, 9.609], [7.474, 4.803, 5.345], [11.438, 4.525, 0.425], [2.033, 7.376, 7.974], [5.821, 3.992, 11.29], [6.646, 8.39, 1.439], [10.141, 12.244, 10.761], [11.503, 2.36, 4.171], [1.198, 2.774, 9.53], [2.456, 11.882, 6.422], [10.846, 9.077, 3.409], [5.638, 8.06, 9.616], [2.929, 2.101, 8.043], [12.513, 11.666, 10.936], [8.371, 1.82, 9.486], [9.274, 10.062, 10.944], [11.649, 3.897, 5.865], [10.066, 3.929, 3.071], [6.278, 4.271, 2.904], [9.757, 5.197, 5.046], [1.64, 9.756, 10.658], [1.862, 0.079, 3.364], [0.995, 7.884, 2.781], [1.863, 4.622, 10.929], [8.458, 9.289, 2.57], [10.321, 7.711, 7.418], [7.41, 6.391, 2.552], [9.697, 6.487, 1.707], [7.793, 7.878, 4.346]]}}, "structure_relaxed_by_dft": {"cubic_cell_side_angstrom": 12.516, "positions_angstrom": {"C": [[7.041, 0.443, 5.278], [11.748, 2.674, 7.284], [11.989, 3.089, 8.73], [11.448, 1.414, 6.887], [9.518, 10.515, 3.424], [11.164, 5.239, 2.166], [10.019, 8.355, 1.836], [6.323, 12.029, 0.139], [10.986, 0.984, 5.5], [0.164, 9.456, 3.388]], "H": [[9.159, 10.884, 4.386], [5.287, 11.173, 8.514], [7.482, 12.203, 5.932], [6.664, 0.441, 12.192], [7.177, 11.508, 0.581], [11.301, 2.52, 9.378], [0.498, 9.591, 4.428], [11.42, 0.009, 5.244], [5.955, 0.346, 5.307], [4.836, 2.3, 1.051], [7.393, 0.298, 4.254], [3.298, 0.187, 3.061], [2.384, 1.146, 11.925], [5.593, 12.259, 0.917], [9.217, 0.838, 1.322], [7.332, 1.438, 5.623], [9.825, 11.358, 2.794], [9.897, 0.831, 5.522], [5.862, 11.4, 11.89], [11.465, 0.605, 7.626]], "O": [[9.362, 0.586, 9.626], [1.781, 12.294, 5.044], [6.999, 8.107, 12.266], [3.984, 11.309, 6.297], [2.502, 0.746, 7.346], [8.722, 2.719, 10.951], [8.571, 2.672, 8.214], [6.765, 1.444, 9.662], [1.603, 10.759, 7.257], [4.119, 1.693, 9.211]], "Si": [[0.204, 5.773, 3.155], [3.236, 6.911, 0.456], [8.066, 3.748, 1.869], [7.885, 4.052, 7.555], [3.284, 7.755, 2.915], [6.194, 6.902, 5.701], [1.376, 8.286, 0.366], [4.363, 8.937, 1.299], [0.528, 5.633, 5.5], [0.874, 10.857, 2.266], [10.031, 7.596, 5.088], [11.755, 11.21, 0.643], [4.608, 10.295, 7.506], [2.44, 9.73, 8.314], [9.497, 5.579, 12.07], [3.721, 8.221, 10.963], [5.649, 4.21, 8.015], [9.191, 6.914, 10.231], [4.249, 6.305, 4.481], [10.411, 0.602, 0.447], [12.452, 6.576, 7.575], [11.541, 4.925, 9.008], [3.984, 3.949, 4.16], [2.522, 10.359, 0.566], [2.741, 5.934, 6.23], [2.849, 4.6, 0.61], [1.004, 1.262, 11.356], [3.781, 3.84, 6.619], [12.368, 5.619, 11.131], [7.998, 3.852, 11.947], [12.144, 2.184, 0.56], [9.409, 5.684, 8.306], [10.622, 9.178, 0.224], [12.153, 7.969, 11.286], [1.925, 4.134, 2.754], [3.099, 6.259, 9.813], [7.545, 8.494, 10.773], [0.727, 2.082, 2.705], [6.291, 8.671, 7.285], [4.968, 3.796, 0.972], [5.494, 2.511, 9.592], [5.356, 5.778, 9.676], [10.644, 8.664, 9.566], [7.473, 4.8, 5.359], [11.423, 4.48, 0.405], [2.099, 7.377, 7.996], [5.776, 4.112, 11.327], [6.671, 8.267, 1.319], [10.152, 12.225, 10.798], [11.431, 2.318, 4.161], [1.187, 2.763, 9.56], [2.47, 11.913, 6.458], [10.828, 9.102, 3.414], [5.703, 8.092, 9.481], [2.92, 2.108, 8.125], [0.034, 11.649, 10.967], [8.349, 1.854, 9.607], [9.311, 10.037, 10.929], [11.654, 3.869, 5.839], [10.077, 3.971, 3.114], [6.16, 4.186, 3.118], [9.777, 5.23, 5.083], [1.889, 9.876, 10.722], [1.853, 0.111, 3.424], [0.963, 7.913, 2.636], [1.916, 4.609, 10.902], [8.416, 9.225, 2.558], [10.389, 7.669, 7.409], [7.493, 6.223, 2.47], [9.775, 6.501, 1.649], [7.839, 7.722, 4.292]]}}, "notes_on_the_results": {"known_limit": "A later test found that the cells of amorphous Si₆₄H₁₈C₉O₉ at 1.943 g/cm³ (a packing of 84) have partly unmixed. On average, Si is 94% of the atoms in a cell's richer half and 39% in the other, where a random mix would give about 71% and 57%. The means over the cells may therefore depend on their size, and needn't be a uniform film's. "}, "run_times": ["melt and quenches on learned NEPs in LAMMPS, and an anneal on PET-MAD-S 1.6, 6 runs (111 to 112 atoms): 4,369 to 4,517 s each on 4 vCPUs (AMD EPYC).", "r²SCAN+rVV10 relaxation in VASP, 6 runs (111 to 112 atoms): 564 to 1,742 s each on 16 vCPUs (AMD EPYC).", "r²SCAN response to a field in VASP, 3 runs (111 to 112 atoms): 2,505 to 5,975 s each on 16 vCPUs (AMD EPYC).", "r²SCAN response to a field in VASP (again, by damped steps, as the Born charges had missed their sum rule), 2 runs (111 to 112 atoms): 4,933 to 9,325 s each on 16 vCPUs (AMD EPYC).", "r²SCAN+rVV10 force constants in VASP, 3 runs (111 to 112 atoms): 605 to 1,086 s each on 16 vCPUs (AMD EPYC, Intel Xeon).", "r²SCAN+rVV10 elastic constants in VASP, 6 runs (111 to 112 atoms): 1,216 to 2,040 s each on 16 vCPUs (AMD EPYC, Intel Xeon).", "HSE06 levels in VASP, 4 runs (111 to 112 atoms): 92 to 200 s each on 16 vCPUs (AMD EPYC, Intel Xeon).", "r²SCAN optical spectrum in VASP, 4 runs (111 to 112 atoms): 712 to 1,446 s each on 16 vCPUs (AMD EPYC).", "r²SCAN response to a field in VASP, with no result: 129 s on 16 vCPUs (AMD EPYC)."]}